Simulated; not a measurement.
{"formula": "CsLiPuO3", "space_group": "P2_1/m", "property": "relaxed structure and formation energy", "method": {"name": "r²SCAN", "program": "dft", "known_error": "On compounds of Pa to Cm in our tests, with or without rVV10, it missed over 50 measured formation enthalpies by 0.07 to 0.08 eV per atom and 147 volumes by 2.2% on average."}, "notes": ["A learned potential took the relaxation's first steps, and DFT finished it. No distortion of lower symmetry was looked for, except any that an order of spins or orbitals brings, so the crystal may be unstable against one.", "The values with spin–orbit coupling rest on a further run, with no atom moved and the spins started along c. All the others leave it out. With Pa to Cm we haven't tested the coupling's effect on the formation energy against measurement, and it can differ much between functionals and between programs.", "The hull is built from a list of measured and predicted phases of these elements, in the same method. Most of those were relaxed by a learned potential and then loosely by DFT, which in a few left the potential's cell as it was.", "In our tests the cohesive energies of Th to Cm missed by up to 1 eV per atom.", "The density takes Pu's mass number as 244.", "A label such as O1 counts that element's sites, in the structure's order.", "The formation energy is relative to bcc Cs, bcc Li, distorted δ-Pu (not its usual form, antiferromagnetic in r²SCAN, unlike the real metal) and O₂ molecules.", "Our list of phases has no other structure of this formula, so none was compared.", "A partly filled 5f shell has several states in r²SCAN, and a calculation can end in one that is up to 0.1 eV per atom above the lowest, with another gap and another ranking of the magnetic orders.", "The moments on plutonium are the spins alone, without the orbital moment, which opposes the spin and is usually as large or larger. The real moments on plutonium, and their order, may be quite different, or they may vanish.", "Plutonium has no stable isotope, so this crystal is radioactive.", "r²SCAN can choose the wrong magnetic order, or give one to a crystal that really has none."], "caution": "Some of these results are doubtful; see the notes after them.", "structure": {"cell": {"a": 7.953, "b": 3.598, "c": 8.071, "beta": 110.7}, "sites": [["Cs", "2e", 0.2182, 0.25, 0.2638], ["Li", "2e", 0.0711, 0.25, 0.5954], ["Pu", "2e", 0.6814, 0.25, 0.1553], ["O", "2e", 0.153, 0.25, 0.8537], ["O", "2e", 0.5137, 0.25, 0.8622], ["O", "2e", 0.8303, 0.25, 0.4309]], "relaxed_in": "r²SCAN", "before_relaxation": {"source": "a calculated one from the Alexandria database", "space_group": "P2_1/m", "cell": {"a": 8.057, "b": 3.583, "c": 8.133, "beta": 111.13}, "sites": [["Cs", "2e", 0.2198, 0.25, 0.2643], ["Li", "2e", 0.0723, 0.25, 0.5959], ["Pu", "2e", 0.6791, 0.25, 0.1532], ["O", "2e", 0.1564, 0.25, 0.8566], ["O", "2e", 0.5127, 0.25, 0.8623], ["O", "2e", 0.8273, 0.25, 0.4298]]}}, "values": {"formation_energy_eV_per_atom": -2.625, "energy_above_hull_meV_per_atom": 0, "cohesive_energy_eV_per_atom": 4.96, "band_gap_eV": 0.83, "gap_is_direct": false, "least_direct_gap_eV": 0.99, "density_g_per_cm3": 6.64, "volume_Å3_per_atom": 18.0, "magnetic_order": "ferromagnetic", "kind_of_order_is_decided_in_this_method": false, "net_moment_μB_per_formula_unit": 4.0, "formation_energy_with_spin_orbit_eV_per_atom": -2.642, "band_gap_with_spin_orbit_eV": 0.8, "dimensions_of_bonding": 3, "is_polar": false, "nearest_neighbours_Å": {"Li–O": 1.91, "Pu–O": 2.12, "Cs–O": 3.16}, "neighbours": {"Cs": "7 O at 3.16 to 3.30 Å and 1 Li at 3.28 Å [1 more O at 3.78 Å]", "Li": "4 O (1 at 1.91, 1 at 1.95 and 2 at 2.00 Å) [LiO₄, with angles of 97, 105 and 128°]", "Pu": "6 O at 2.12 to 2.35 Å [PuO₆ octahedron, uneven bonds, angles 77 to 106°]", "O1": "1 Li at 1.95 Å, 2 Pu at 2.25 Å and 3 Cs (1 at 3.16 and 2 at 3.30 Å)", "O2": "3 Pu (1 at 2.27 and 2 at 2.35 Å) and 2 Cs at 3.22 Å", "O3": "3 Li (1 at 1.91 and 2 at 2.00 Å), 1 Pu at 2.12 Å and 2 Cs at 3.18 Å"}, "shortest_distances_of_other_pairs_Å": {"Li–Li": 2.38, "Li–Pu": 2.89, "Pu–Pu": 3.57, "Cs–Cs": 3.6}, "lowest_mixture_of_other_formulas": [{"formula": "Cs2Li2PuO4", "space_group": "C2/m", "share_of_atoms": 0.75, "formation_energy_eV_per_atom": -2.306, "structure_is_from": "Alexandria"}, {"formula": "PuO2", "space_group": "Fm-3m", "share_of_atoms": 0.25, "formation_energy_eV_per_atom": -3.581, "structure_is_from": "the Materials Project"}], "energy_above_that_mixture_meV_per_atom": 0}, "notes_on_the_results": {"notes": ["Through its 4 O, Li shares edges with 2 Li and 2 Pu, and corners with 2 Li (Li–O–Li 128°) and 1 Pu. Through its 6 O, Pu shares edges with 2 Li and 4 Pu, and a corner with 1 Li. That count leaves out Cs.", "The relaxed crystal is itself among the listed phases, one from Alexandria.", "The magnetic order is undecided, since the lowest states are too close to rank with confidence.", "The band gap is indirect, from the zone-boundary point k = (0.5, 0, 0) to a point near k = (0.49, 0.25, −0.49). Both edges of the gap belong to the majority spin. The least direct gap within one spin lies at Γ. r²SCAN puts the filled 5f levels of plutonium too high and the empty ones too low, so the real gap may be much wider than r²SCAN's, as it was by 1.5 to 2 eV in our tests of three dioxides. Here k is in the reciprocal axes of the conventional cell."]}, "run_times": {"relaxation_and_ground_state": ["The learned potential PET-OMat, first guess at the structure, which DFT may not use (12 atoms): 7 s on 4 vCPUs (AMD EPYC).", "r²SCAN single point, 5 runs (12 atoms, spin-polarised): from 38 s (40 k-points) to 62 s (96 k-points, light settings) on 4 vCPUs (Intel Xeon), summing to 4.0 min.", "r²SCAN single point, 13 runs (spin-polarised): from 9 s (24 atoms, 48 k-points, light settings) to 5.4 min (48 atoms, 60 k-points) on 16 vCPUs, summing to 11 min.", "r²SCAN relaxation, 2 runs (spin-polarised): 72 s (12 atoms, 96 k-points, 8 steps) and 27 min (48 atoms, 60 k-points, 6 steps) on 16 vCPUs (Intel Xeon).", "r²SCAN single point with band energies, 3 runs (12 atoms, spin-polarised): from 20 s (60 k-points, bands at 22 k-points) to 60 s (240 k-points, bands at 51 k-points) on 16 vCPUs (Intel Xeon), summing to 2.1 min.", "r²SCAN+SOC single point with band energies (12 atoms, 60 k-points, bands at 22 k-points): 90 s on 16 vCPUs (Intel Xeon).", "Together these used 12 vCPU-hours."]}}